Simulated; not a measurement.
{"formula": "NaBi2RhO6", "space_group": "R3", "property": "electric field gradients and quadrupole couplings", "method": {"name": "r²SCAN", "program": "dft", "known_error": "In our tests on 74 crystals, 83 quadrupole couplings of various elements lay typically 10% from the measured ones, and within 25% four times in five, though small ones can be far off."}, "notes": ["The gradients are for atoms at rest. Vzz is the tensor's principal value of largest size. A coupling is the size of eQVzz/h, for the isotope's tabulated quadrupole moment Q (Stone, IAEA, INDC(NDS)-0833, 2021, and for Bi arXiv:2503.19488). A site's number counts its element's sites in the structure's order. The gradients are calculated with harder PAW data than usual, which can change the gradients at elements other than Bi by about a tenth.", "Spin–orbit coupling is left out, which can move the gradients at and beside Bi. In our tests it moved some heavy elements' by next to nothing, and Bi's in Bi₂Se₃ by over half."], "caution": "The crystal's structure or ground state is in some doubt; see the notes after the results.", "values": {"sites": {"Na": {"Vzz_1e21_V_per_m2": 0.44, "asymmetry": 0.0, "isotope": "23Na", "quadrupole_coupling_size_MHz": 1.1, "highest_NQR_line_MHz": 0.548}, "Bi1": {"Vzz_1e21_V_per_m2": 17.2, "asymmetry": 0.0, "Vzz_axis": "along c", "isotope": "209Bi", "quadrupole_coupling_size_MHz": 175, "highest_NQR_line_MHz": 29.2}, "Bi2": {"Vzz_1e21_V_per_m2": 8.53, "asymmetry": 0.0, "Vzz_axis": "along c", "isotope": "209Bi", "quadrupole_coupling_size_MHz": 87.0, "highest_NQR_line_MHz": 14.5}, "Rh": {"Vzz_1e21_V_per_m2": 0.75, "asymmetry": 0.0}, "O1": {"Vzz_1e21_V_per_m2": -7.96, "asymmetry": 0.13, "isotope": "17O", "quadrupole_coupling_size_MHz": 4.93, "highest_NQR_line_MHz": 1.47}, "O2": {"Vzz_1e21_V_per_m2": -9.5, "asymmetry": 0.68, "isotope": "17O", "quadrupole_coupling_size_MHz": 5.88, "highest_NQR_line_MHz": 1.64}}}, "structure": {"cell": {"a": 5.567, "c": 15.211}, "sites": [["Na", "3a", 0, 0, 0], ["Bi", "3a", 0, 0, 0.2101], ["Bi", "3a", 0, 0, 0.7275], ["Rh", "3a", 0, 0, 0.5228], ["O", "9b", 0.0467, 0.3362, 0.1198], ["O", "9b", 0.0515, 0.6717, 0.2696]], "relaxed_in": "r²SCAN", "starting_structure": "a calculated one from the Alexandria database"}, "ground_state": {"method": "r²SCAN", "program": "dft", "energy_above_hull_meV_per_atom": 29, "magnetic_order": "none"}, "notes_on_the_results": {"notes": ["By Löwdin's projections, Bi1's p orbital along the axis of Vzz holds 0.54 electrons, and the two across it 0.56 each on average; Bi2's p orbital along the axis of Vzz holds 0.53 electrons, and the two across it 0.53 each on average. These counts move charge from anions to cations, so they compare only between sites with like neighbours, and to about 0.03 electron. In our tests an imbalance of under 0.2 electron followed the gradient poorly.", "The remaining notes are on the crystal's structure and ground state.", "In r²SCAN, a gap as narrow as this crystal's is often half the real one, or less."]}, "run_times": {"this_property": ["r²SCAN single point with electric field gradients (10 atoms, 320 k-points, 800 eV cutoff): 54 s on 4 vCPUs (Intel Xeon).", "r²SCAN single point (10 atoms, 320 k-points): 28 s on 4 vCPUs (Intel Xeon).", "Together these used 5.5 vCPU-minutes."]}}